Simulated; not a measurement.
{"formula": "Cu2O3", "space_group": "R-3c", "property": "effective masses", "method": {"name": "r²SCAN without spin–orbit coupling or phonons, as the bare bands' conductivity masses, averaged over each edge's carriers at 300 K", "program": "The DFT code and BoltzTraP2 26.3.1", "known_error": "We have no test on magnets, whose masses depend strongly on the functional."}, "notes": ["A carrier's mass is the harmonic mean over directions.", "The distance to the next band is the least at one k-point, among the states within 0.1 eV of the edge.", "The moments are held in their order, which a real crystal may have lost at 300 K. Another order, even of nearly the same energy, can halve or double a heavy mass.", "Coordinates of k are in the reciprocal axes of the conventional cell.", "The remaining notes are on the crystal's structure and ground state.", "r²SCAN can choose the wrong magnetic order, or give one to a crystal that really has none."], "caution": "Some of these results are doubtful; see the notes after them.", "structure": {"cell": {"a": 4.915, "c": 13.437}, "sites": [["Cu", "12c", 0, 0, 0.1521], ["O", "18e", 0.3055, 0, 0.25]], "relaxed_in": "r²SCAN", "starting_structure": "a calculated one from the Alexandria database"}, "values": {"electron_mass_mₑ": 1.8, "electron_masses_by_direction_mₑ": {"in the ab plane": 2.2, "along c": 1.3}, "electron_density_of_states_mass_mₑ": 8.1, "effective_density_of_conduction_states_at_300_K_per_cm3": 5.8e+20, "conduction_bottom_at": "near k = (0.21, 0.27, 0.98)", "distance_to_the_next_conduction_band_of_its_spin_eV": 0.0, "hole_mass_mₑ": 1.9, "hole_masses_by_direction_mₑ": {"in the ab plane": 1.6, "along c": 2.9}, "hole_density_of_states_mass_mₑ": 7.4, "effective_density_of_valence_states_at_300_K_per_cm3": 5.1e+20, "valence_top_at": "near k = (0.24, 0.12, 0.67)", "distance_to_the_next_valence_band_of_its_spin_eV": 0.0}, "ground_state": {"method": "r²SCAN", "program": "dft", "energy_above_hull_meV_per_atom": 66, "magnetic_order": "antiferromagnetic"}, "notes_on_the_results": {"notes": ["The conduction band comes within 0.02 eV of its bottom at a point near k = (0.2, 0.28, 1) too.", "HSE06 puts the valence top at zone-boundary point k = (0, 0, 1.5), so the holes' masses may differ from these.", "The gap of these bands, 0.66 eV, is well under HSE06's, 2.09, but HSE06 can overstate the gaps of such compounds, so either may be the nearer.", "The remaining notes are on the crystal's structure and ground state.", "Without a U, the gap in r²SCAN of a compound with moments on an open d shell can be several times too narrow."]}, "run_times": {"this_property": ["r²SCAN single point with band energies, 5 runs (10 atoms, 432 k-points, spin-polarised): from 10 s (bands at 114 k-points) to 13 s (bands at 320 k-points) on 16 vCPUs (AMD EPYC), summing to 55 s.", "r²SCAN single point with band energies (10 atoms, 432 k-points, bands at 2 k-points, spin-polarised): 16 s on 4 vCPUs (AMD EPYC).", "BoltzTraP2, band interpolation and Boltzmann transport (10 atoms, 10 bands, 629 irreducible k-points): 16 s on 4 vCPUs (AMD EPYC).", "Together these used 17 vCPU-minutes."]}}